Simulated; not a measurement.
{"formula": "LiMgPO4", "space_group": "Pnma", "property": "relaxed structure and ground state", "method": {"name": "r²SCANh", "program": "dft", "in_general": "The crystal is relaxed with density functional theory in a plane-wave PAW code, using r²SCANh, a hybrid of r²SCAN with a tenth of exact exchange, with spin. DFT starts from a learned potential's guess (PET-MAD or PET-OMat) where that lies near the starting structure, and from the starting structure too where the guess goes far. A few collinear magnetic orders are tried wherever a moment survives, and the relaxation keeps the starting symmetry unless such an order lowers it. All this is at 0 K, for perfectly ordered crystals, without zero-point energy, spin–orbit coupling, a Hubbard U or long-range dispersion forces. Here r²SCAN relaxes each crystal first and searches its magnetic orders. r²SCANh then relaxes it again on a coarser k-mesh, and its energy is corrected to the usual mesh by the change that r²SCAN shows between the two. That leaves an error of about 2 meV per atom in an insulator, and up to 20 in a metal. Where both functionals give a crystal no moments and a gap of over 0.15 eV, and r²SCAN shows that the coarser mesh displaces its structure, that is corrected in the same way."}, "values": {"volume_Å3_per_atom": 9.89, "density_g_per_cm3": 3.03, "formation_energy_eV_per_atom": -2.798, "band_gap_eV": 7.47, "least_direct_gap_eV": 7.47, "magnetic_order": "none"}, "structure": {"cell": {"a": 10.094, "b": 5.876, "c": 4.667}, "sites": [["Li", "4a", 0, 0, 0], ["Mg", "4c", 0.2226, 0.25, 0.4821], ["P", "4c", 0.4057, 0.25, 0.9166], ["O", "4c", 0.0477, 0.25, 0.7009], ["O", "4c", 0.3996, 0.25, 0.2419], ["O", "8d", 0.1657, 0.5433, 0.2794]], "relaxed_in": "r²SCANh", "starting_structure": "a measured one from the Crystallography Open Database", "before_relaxation": {"space_group": "Pnma", "cell": {"a": 10.147, "b": 5.909, "c": 4.692}, "sites": [["Li", "4a", 0, 0, 0], ["Mg", "4c", 0.2217, 0.25, 0.482], ["P", "4c", 0.4048, 0.25, 0.9169], ["O", "4c", 0.0463, 0.25, 0.6986], ["O", "4c", 0.3983, 0.25, 0.241], ["O", "8d", 0.1664, 0.5442, 0.2804]]}}, "measured": ["Measured at an unlisted temperature: a = 10.147 Å, b = 5.909 Å and c = 4.692 Å (Journal of Crystallographic and Spectroscopic Research 12, 99, 1982; COD 1530053). The relaxed volume is 1.6% smaller. In the measured cell, the relaxed fractional coordinates put every atom within 0.02 Å of its measured place."], "notes_on_the_results": {"notes": ["Relaxed LiMgPO₄: space group Pnma, 28 atoms in the primitive cell, 9.89 Å³ per atom, 3.03 g/cm³", "Neighbours: Li has 6 O (2 at 2.08, 2 at 2.14 and 2 at 2.15 Å) [LiO₆ octahedron, angles 72 to 108°]. Mg has 6 O at 2.04 to 2.16 Å [MgO₆ octahedron, angles 68 to 115°]. P has 4 O (1 at 1.52, 1 at 1.53 and 2 at 1.55 Å). O1 has 1 P at 1.53 Å, 1 Mg at 2.04 Å and 2 Li at 2.08 Å. O2 has 1 P at 1.52 Å, 1 Mg at 2.11 Å and 2 Li at 2.15 Å. O3 has 1 P at 1.55 Å, 2 Mg at 2.05 and 2.16 Å and 1 Li at 2.14 Å. The shortest Li–Li distance is 2.94 Å, Li–Mg 3.16 Å and Mg–Mg 3.79 Å.", "Formation energy: −2.798 eV per atom, from bcc Li (space group Im-3m), hcp Mg (space group P6_3/mmc), black P (space group Cmce; measured enthalpies start from red P or else from white P, which lies higher) and O₂ molecules.", "Magnetism: no moments.", "r²SCAN had relaxed the crystal to 9.96 Å³ per atom.", "Band gap (r²SCANh): 7.47 eV, direct, at Γ. On this structure r²SCAN's gap is 6.55 eV, and direct."]}, "run_times": {"this_calculation": ["The learned potential PET-MAD, first guess at the structure, which DFT may not use (28 atoms): 13 s on 4 vCPUs (AMD EPYC).", "r²SCAN single point, 2 runs (28 atoms): 5 s (18 k-points) and 53 s (36 k-points, spin-polarised) on 4 vCPUs.", "r²SCAN single point, 2 runs (28 atoms, 144 k-points): 9 to 11 s each on 16 vCPUs (AMD EPYC).", "r²SCAN relaxation (28 atoms, 36 k-points, 5 steps): 7 s on 16 vCPUs (AMD EPYC).", "r²SCANh relaxation (28 atoms, 18 k-points, 6 steps): 53 s on 16 vCPUs (Intel Xeon).", "r²SCAN single point with band energies (28 atoms, 36 k-points, bands at 72 k-points): 11 s on 16 vCPUs (Intel Xeon).", "r²SCAN single point with band energies (28 atoms, 36 k-points, bands at 4 k-points): 5 s on 4 vCPUs (AMD EPYC).", "r²SCANh single point (28 atoms, 16 k-points): 21 s on 16 vCPUs (Intel Xeon).", "Together these used 35 vCPU-minutes."]}}